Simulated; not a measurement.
{"formula": "Be2(BO3)Br", "space_group": "R-3c", "property": "relaxed structure and formation energy", "method": {"name": "r²SCAN", "program": "dft", "known_error": "On oxides and halides in our tests, it missed measured formation enthalpies by 0.07 eV per atom and volumes by 1% on average. Its competing phases and elements may have used any of our builds. Put on one zero, their energies agreed within 0.13 meV per atom in nine of ten, but about one magnetic run in fifty ended in another state."}, "notes": ["A learned potential took the relaxation's first steps, and DFT finished it. No distortion of lower symmetry was looked for, except any that an order of spins or orbitals brings, so the crystal may be unstable against one.", "The hull is built from a list of measured and predicted phases of these elements, in the same method. Most of those were relaxed by a learned potential and then loosely by DFT, which in a few left the potential's cell as it was.", "Our list of phases has no other structure of this formula, so none was compared.", "The gap in r²SCAN is typically 20 to 30% too narrow, by our tests."], "structure": {"cell": {"a": 4.438, "c": 33.021}, "sites": [["Be", "12c", 0, 0, 0.0698], ["B", "6a", 0, 0, 0.25], ["O", "18e", 0.309, 0, 0.25], ["Br", "6b", 0, 0, 0]], "relaxed_in": "r²SCAN", "before_relaxation": {"source": "a calculated one, made by putting other elements into a structure from the Materials Project or the Crystallography Open Database and relaxing it with the learned potential PET-OMat", "space_group": "R-3c", "cell": {"a": 4.474, "c": 33.228}, "sites": [["Be", "12c", 0, 0, 0.0695], ["B", "6a", 0, 0, 0.25], ["O", "18e", 0.3085, 0, 0.25], ["Br", "6b", 0, 0, 0]]}}, "values": {"formation_energy_eV_per_atom": -2.499, "energy_above_hull_meV_per_atom": 0, "cohesive_energy_eV_per_atom": 5.88, "band_gap_eV": 5.59, "gap_is_direct": true, "least_direct_gap_eV": 5.59, "density_g_per_cm3": 2.77, "volume_Å3_per_atom": 13.41, "magnetic_order": "none", "dimensions_of_bonding": 3, "is_polar": false, "nearest_neighbours_Å": {"B–O": 1.37, "Be–O": 1.6, "Be–Br": 2.31}, "neighbours": {"Be": "3 O at 1.60 Å and 1 Br at 2.31 Å [BeO₃Br tetrahedron, angles 106 to 113°]", "B": "3 O at 1.37 Å", "O": "1 B at 1.37 Å and 2 Be at 1.60 Å", "Br": "2 Be at 2.31 Å (180° apart)"}, "shortest_distances_of_other_pairs_Å": {"Be–Be": 2.71}, "lowest_mixture_of_other_formulas": [{"formula": "BeB2O4", "space_group": "R-3", "share_of_atoms": 0.5, "formation_energy_eV_per_atom": -2.705, "structure_is_from": "our own calculations"}, {"formula": "BeO", "space_group": "P6_3mc", "share_of_atoms": 0.286, "formation_energy_eV_per_atom": -2.978, "structure_is_from": "the Materials Project"}, {"formula": "BeBr2", "space_group": "Ibam", "share_of_atoms": 0.214, "formation_energy_eV_per_atom": -1.159, "structure_is_from": "the Materials Project"}], "energy_above_that_mixture_meV_per_atom": -48}, "notes_on_the_results": {"notes": ["Through its 3 O and 1 Br, Be shares corners with 4 Be (Be–O/Br–Be 116 to 180°) and 3 B. Through its 3 O, B shares corners with 6 Be.", "The formation energy is relative to hcp Be, α-rhombohedral B, O₂ molecules and solid Br₂.", "The relaxed crystal is itself among the listed phases, one from our own calculations.", "No moments survive from a start with parallel spins.", "The band gap is direct, at Γ."]}, "run_times": {"relaxation_and_ground_state": ["r²SCAN single point, 2 runs (14 atoms): 10 s (50 k-points, spin-polarised) and 15 s (338 k-points) on 4 vCPUs (Intel Xeon).", "r²SCAN relaxation (14 atoms, 50 k-points, 6 steps): 11 s on 4 vCPUs (Intel Xeon).", "r²SCAN single point with band energies, 2 runs (14 atoms, 50 k-points): 7 s (bands at 3 k-points) and 15 s (bands at 48 k-points) on 4 vCPUs (Intel Xeon).", "Together these used 3.9 vCPU-minutes."]}}